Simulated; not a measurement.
{"formula": "Cs3AuF6", "space_group": "P4/mnc", "property": "effective masses", "method": {"name": "r²SCAN without spin–orbit coupling or phonons, as the bare bands' conductivity masses, averaged over each edge's carriers at 300 K", "program": "The DFT code and BoltzTraP2 26.3.1", "known_error": "We have no test on the edges of a gap that may lie between d levels, whose masses depend strongly on the functional."}, "notes": ["A carrier's mass is the harmonic mean over directions.", "The distance to the next band is the least at one k-point, among the states within 0.1 eV of the edge.", "Spin–orbit coupling on its heavy atoms can change the masses markedly.", "Spin–orbit coupling splits a degenerate valence top, and can make the holes' density-of-states mass lighter.", "Values are capped at 50 mₑ. A heavier mass is only rough, and the interpolation's noise can make it far too light.", "The remaining notes are on the crystal's structure and ground state.", "In our tests on compounds of Rh, Ir, Pd, Pt or Au with oxygen or a halogen, the gap in r²SCAN was typically 30 to 50% narrower than HSE06's, which may itself be too wide."], "caution": "Some of these results are doubtful; see the notes after them.", "values": {"electron_mass_mₑ": 1.9, "electron_masses_by_direction_mₑ": {"in the ab plane": 1.3, "along c": 12}, "electron_density_of_states_mass_mₑ": 2.3, "effective_density_of_conduction_states_at_300_K_per_cm3": 9e+19, "conduction_bottom_at": "Γ", "distance_to_the_next_conduction_band_eV": 0.0, "hole_mass_mₑ": 1.8, "hole_masses_by_direction_mₑ": {"in the ab plane": "over 50", "along c": 0.61}, "hole_density_of_states_mass_mₑ": 16, "effective_density_of_valence_states_at_300_K_per_cm3": 1.5e+21, "valence_top_at": "A", "distance_to_the_next_valence_band_eV": 0.0}, "structure": {"cell": {"a": 6.268, "c": 11.473}, "sites": [["Cs", "2a", 0, 0, 0], ["Cs", "4d", 0, 0.5, 0.25], ["Au", "2b", 0, 0, 0.5], ["F", "4e", 0, 0, 0.2489], ["F", "8h", 0.1976, 0.4391, 0]], "relaxed_in": "r²SCAN", "starting_structure": "a calculated one from the Alexandria database"}, "ground_state": {"method": "r²SCAN", "program": "dft", "energy_above_hull_meV_per_atom": 15, "magnetic_order": "none"}, "notes_on_the_results": {"notes": ["Holes, whose edge lies at A: 1000 mₑ in the ab plane and 0.61 along c, with a harmonic mean of 1.84. Their density-of-states mass, with all bands and valleys, is 15.6 mₑ. Two bands meet at the edge, to within 5 meV.", "The gap of these bands, 1.78 eV, is well under HSE06's with spin–orbit coupling, 3.39, so their edges may be other states than the real ones, or have other shapes."]}, "run_times": {"this_property": ["r²SCAN single point with band energies, 5 runs (20 atoms, 18 k-points): from 8 s (bands at 24 k-points) to 26 s (bands at 320 k-points) on 16 vCPUs, summing to 95 s.", "r²SCAN single point with band energies (20 atoms, 18 k-points, bands at 1 k-point): 8 s on 4 vCPUs (AMD EPYC).", "BoltzTraP2, band interpolation and Boltzmann transport (20 atoms, 8 bands, 361 irreducible k-points): 5 s on 4 vCPUs (Intel Xeon).", "Together these used 26 vCPU-minutes."]}}